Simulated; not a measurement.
{"formula": "Y2MoO3(SeO3)3", "space_group": "P-1", "property": "point defect", "of": {"defect": "C on O's site", "site": ["O", "2i", 0.0816, 0.6001, 0.3816]}, "method": {"name": "r²SCAN supercell at one k-point, searched from several starting structures in PBEsol, relaxed in VASP, given its energies by single points in our DFT code, corrected for its size, and set against HSE06's band edges", "program": "VASP 6.6.1 for the supercells' structures, with our DFT code for their energies, our DFT code for the band edges and the permittivity, and pydefect 0.10.1 for the correction", "known_error": "Twenty-four acceptors' levels were 0.26 eV from measured ones on average, and mostly too deep; formation energies were 0.5 eV off for Schottky and Frenkel pairs, nearly all in halides, and a like calculation of neutral oxygen vacancies was 0.8 eV off. All those tests but the oxygen vacancies' had VASP's energies for the supercells, and not our DFT code's. The cells weren't relaxed again in our DFT code, which would usually change the energies only slightly. A capture's relaxation and emission peak are more sensitive to that."}, "notes": ["The remaining notes are on the crystal's structure and ground state.", "In a wide-gap oxide of Ti, V, Nb, Ta, Mo or W, the gap in r²SCAN is typically 0 to 15% below the measured edge of absorption, by our tests."], "structure": {"cell": {"a": 6.513, "b": 7.086, "c": 10.783, "alpha": 84.84, "beta": 73.19, "gamma": 86.46}, "sites": [["Y", "2i", 0.2027, 0.1825, 0.1686], ["Y", "2i", 0.2676, 0.3608, 0.4909], ["Mo", "2i", 0.2782, 0.1077, 0.7946], ["Se", "2i", 0.2026, 0.6604, 0.2167], ["Se", "2i", 0.2123, 0.8599, 0.5064], ["Se", "2i", 0.3424, 0.6368, 0.8578], ["O", "2i", 0.0402, 0.1916, 0.393], ["O", "2i", 0.0593, 0.8723, 0.1959], ["O", "2i", 0.0816, 0.6001, 0.3816], ["O", "2i", 0.1, 0.4996, 0.149], ["O", "2i", 0.1775, 0.8287, 0.8208], ["O", "2i", 0.2133, 0.1665, 0.9549], ["O", "2i", 0.2817, 0.0381, 0.5831], ["O", "2i", 0.3062, 0.3255, 0.7011], ["O", "2i", 0.3585, 0.662, 0.5403], ["O", "2i", 0.4269, 0.3453, 0.2706], ["O", "2i", 0.4499, 0.7282, 0.9617], ["O", "2i", 0.4533, 0.9752, 0.2323]], "relaxed_in": "r²SCAN", "starting_structure": "a measured one from the Crystallography Open Database"}, "values": {"host_band_gap_eV": 4.18, "stable_charges": [4, 2, 1, -2], "further_charges_may_be_stable": true, "transition_levels": [{"charges": "+4/+2", "above_valence_band_eV": null, "below_conduction_band_eV": null}, {"charges": "+2/+1", "above_valence_band_eV": 2.45, "below_conduction_band_eV": 1.73, "kind": "electron localised at the defect"}, {"charges": "+1/-2", "above_valence_band_eV": 2.84, "below_conduction_band_eV": 1.34}], "formation_energy_with_fermi_level_at_valence_band_top_eV": {"+4": null, "+3": 0.08, "+2": 1.76, "+1": 4.21, "0": 7.88, "-1": 10.32, "-2": 12.73}, "formation_energy_with_fermi_level_in_mid_gap_eV": 5.94, "growth_for_these_energies": {"favours_the_defect": "most", "chemical_potentials_from_elements_at_0_K_eV": {"C": -1.77, "O": -1.29}, "in_equilibrium_with": ["elemental Se", "solid Y₂(CO₃)₃ (structure by analogy)", "solid Y₂Mo₄O₁₅ from the Materials Project", "solid Y₂MoO₄(SeO₃)₂ (structure by analogy)"]}, "unpaired_electrons": {"+4": 0, "+2": 0, "+1": 1, "-2": 0}}, "ground_state": {"method": "r²SCAN", "program": "our DFT code", "energy_above_hull_meV_per_atom": 0, "magnetic_order": "none"}, "notes_on_the_results": {"notes": ["Charges from +4 to −2 were calculated, in a supercell of 108 atoms whose images lie 9.9 Å apart. There, at one mean-value k-point, away from Γ, VASP relaxed 26 defect structures with PBEsol, and then, with r²SCAN, the best at each charge that the defect held. A relaxation stops, often at its first step in the second functional, once it is predicted to gain under 4 meV more in the first or 8 meV in the second, and that gain is counted. One that runs out of steps may have up to 50 meV left. The size correction (after Kumagai and Oba) uses a static permittivity of 9.2 to 13.0 by axis. Of three sites it is on the one that is lowest at a charge of −2, by 1.09 and 1.80 eV in PBEsol. Its other charges were started only there, and on another site its levels may differ. Of the twelve sites that O has, only three were calculated.", "Aligned by the mean electrostatic potential, HSE06's valence-band top lies 0.60 eV below r²SCAN's, and its conduction-band bottom 0.36 eV above r²SCAN's, whose gap is 3.22 eV with the supercell's settings. Unless it is said below, a deep level stays put while those edges move, so its depth changes by that edge's shift.", "The formation energies and levels are from single points in our DFT code with r²SCAN, at the same k-point, on the structures that VASP relaxed: the perfect cell's and the defect's at charges of +4, +3, +2, +1, 0, −1 and −2, and also as the trapped electron distorts it. The elements' energies are our DFT code's too, as the chemical potentials are. The structures, the spins, the orbitals that decide which states count and the relaxation that follows a capture are VASP's. So are r²SCAN's own gap and band edges above, and the energy by which the perfect crystal traps a carrier, which therefore compares only roughly with the energies here.", "At the level (+2/+1) the electron is localised on a single Mo (one with 6 O neighbours). Its energy is taken from the orbital that it fills, in the distorted cell with that orbital empty, since r²SCAN would spread it out, and moves with the conduction-band bottom from r²SCAN to HSE06. The level (+1/−2) takes more than one electron at once (negative U), and there the charge 0 lies 0.82 eV higher and −1 lies 0.43 eV higher.", "At a charge of −2, it has 2 Se at 1.80 to 1.88 Å and 2 Y at 2.41 to 2.50 Å, where O had 1 Se at 1.75 Å and 2 Y at 2.31 to 2.44 Å. At a charge of +2, it has 3 O at 1.29 to 1.51 Å, where O had 1 Se at 1.75 Å and 2 Y at 2.31 to 2.44 Å (of which 2 Y are now 2.90 to 3.48 Å away and 1 Se is now 1.96 Å away), and lies 1.6 Å off the site, and one O atom has moved 1.7 Å towards the defect's site. At a charge of +4, it has 3 O at 1.25 to 1.35 Å, where O had 1 Se at 1.75 Å and 2 Y at 2.31 to 2.44 Å (of which 2 Y are now 2.87 to 3.65 Å away and 1 Se is now 2.82 Å away), and lies 1.7 Å off the site, and one O atom has moved 1.9 Å towards the defect's site. At a charge of +1 the defect has the localised electron. 65% of its orbital is on one Mo, with 17% on one O nearby. The Mo's 6 bonds to O, of 1.72 to 2.29 Å, lengthen by between 0.00 and 0.10 Å.", "By this method an electron also traps itself in the perfect crystal, by 0.72 eV, so no more than the rest of its depth binds it to the defect.", "O₂ is taken as no richer than at 1000 K and 1 bar, and all else is at 0 K. With the Fermi level near enough to the valence-band top its energy may be below zero, and if so it would form until it had pushed the Fermi level back.", "The size correction reaches 1.9 eV, so the energy at a charge of +4 is less sure. No charge more positive than +4 was calculated, though it may reach one, so a level may be missing, and the formation energy too high. Only the nearest neighbours are listed, so longer bonds may be left out. In such a compound of Mo, HSE06's gap may be too wide as well as too narrow, and the levels' depths err with it. The edges' error also passes into the formation energies of charged states, and of those with a shallow or localised carrier.", "At one or more charges, the potentials at the distant atoms, on which the correction for the supercell's size is aligned, disagree among themselves. So that correction is unusually uncertain there, and the values that it's likeliest to spoil aren't given.", "With two or more holes, this defect may have a lower structure than the search found, since the atoms around it can then bond or move in more ways than were tried. So the values that this is likeliest to change aren't given, and the others are for the structures that were found."]}, "run_times": {"this_property": ["Our DFT code, r²SCAN single point (36 atoms, 24 k-points): 10 s on 16 vCPUs (AMD EPYC).", "Our DFT code, HSE06 single point with band energies (36 atoms, 12 k-points, bands at 3 k-points): 4.8 min on 16 vCPUs (AMD EPYC).", "Our DFT code, r²SCAN single point with band energies (36 atoms, 48 k-points, bands at 4 k-points): 17 s on 16 vCPUs (AMD EPYC).", "Our DFT code, r²SCAN DFPT Γ-point phonons, permittivity and Born charges with their ground state (36 atoms, 24 k-points, further k-points of its own for the field's response): 2.1 min on 16 vCPUs (AMD EPYC).", "pydefect, finite-size charge corrections, 35 runs: 2 to 5 s each on 4 vCPUs, summing to 1.8 min.", "Our DFT code, r²SCAN single point, 9 runs (108 atoms, 1 k-point): from 75 s (charged cell) to 3.2 min (spin-polarised, charged cell) on 4 vCPUs (Intel Xeon), summing to 19 min.", "Our DFT code, r²SCAN single point with band energies (36 atoms, 48 k-points, bands at 13 k-points): 45 s on 4 vCPUs (AMD EPYC).", "Its runs, timed or not, include those on the perfect crystal, and any on an element, but not those behind its hull of competing phases."]}}